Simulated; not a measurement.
{"formula": "Y2NiTe", "space_group": "R3m", "property": "plasma frequency and Fermi velocity", "method": {"name": "r²SCAN+rVV10", "program": "The DFT code and BoltzTraP2 26.3.1", "known_error": "In our tests on 28 metals, its plasma frequencies missed the measured ones by 13% in the median and were mostly too high, most of all in the magnets Fe and FeSn, at 1.7 and 2.6 times the measured."}, "notes": ["BoltzTraP2 interpolated the bands from 598 irreducible k-points. The sums over the Fermi surface are at 300 K, without spin–orbit coupling. The plasma frequency is Drude's, unscreened. All electrons are taken to have one mean free path λ, which isn't calculated. Correlations that make electrons heavier are left out."], "values": {"plasma_frequency_eV": 2.29, "rms_fermi_velocity_1e5_m_per_s": 4.04, "resistivity_times_mean_free_path_1e-16_ohm_m2": 39.6, "lowest_plasma_frequency_eV": 2.16, "highest_plasma_frequency_eV": 2.35, "resistivity_times_mean_free_path_along_best_axis_1e-16_ohm_m2": 36.2, "resistivity_times_mean_free_path_along_worst_axis_1e-16_ohm_m2": 48.7}, "structure": {"cell": {"a": 4.089, "c": 21.166}, "sites": [["Y", "3a", 0, 0, 0], ["Y", "3a", 0, 0, 0.1977], ["Ni", "3a", 0, 0, 0.5966], ["Te", "3a", 0, 0, 0.4327]], "relaxed_in": "r²SCAN+rVV10", "starting_structure": "a calculated one from the Alexandria database"}, "ground_state": {"method": "r²SCAN+rVV10", "program": "dft", "energy_above_hull_meV_per_atom": 110, "magnetic_order": "none"}, "notes_on_the_results": {"notes": ["The plasma frequency is 2.35 eV in the ab plane and 2.16 along c, with a root mean square of 2.29. On their own k-mesh, these sums have 0.31 states per eV and atom at the Fermi level.", "The resistivity times λ is 36.2 × 10⁻¹⁶ Ω m² in the ab plane and 48.7 along c, with a harmonic mean of 39.6."]}, "run_times": {"this_property": ["r²SCAN+rVV10 single point with band energies, 4 runs (4 atoms, 500 k-points): from 19 s (bands at 98 k-points) to 28 s (bands at 320 k-points) on 4 vCPUs (Intel Xeon), summing to 96 s.", "r²SCAN+rVV10 single point with band energies (4 atoms, 500 k-points, bands at 598 k-points): 12 s on 16 vCPUs (Intel Xeon).", "BoltzTraP2, band interpolation and Boltzmann transport, 3 runs (4 atoms, 2 bands): from 4 s (98 irreducible k-points) to 4 s (598 irreducible k-points) on 4 vCPUs (AMD EPYC), summing to 12 s.", "Together these used 10 vCPU-minutes."]}}